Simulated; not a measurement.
{"series": "Dopants on 3.12% of the Se sites of γ-InSe (5.3×10²⁰ cm⁻³)", "what_changes": "the dopant", "about": "These values are gathered from the members' own records, and the series may have further members that aren't given here. A pair of members is compared in the methods that have both. The methods disagree on it if two put it in opposite orders, each by more than any stated margin, and it's otherwise too close to tell if one is within that margin. Signs are counted likewise. A percentage is null where the mean size is within the margin. Agreement between methods doesn't show that they're right.", "quantities": [{"quantity": "free electrons for each dopant, with holes negative", "methods_and_checks": ["Plane-wave PAW calculations in VASP 6.6.1 (our patched build) of ordered supercells with the undoped lattice, on r²SCAN's structures (with rVV10 in a layered host), with no spin–orbit coupling. Our own script unfolds their bands onto the host's."], "members": [{"member": "N", "note": "It takes the site Se 3a, beside 3 In (in its layer's upper half, along z). Another site or form lies close, and the other methods might prefer it. In r²SCAN, TASK and LAK it has a moment. In r²SCAN, TASK and LAK its carriers are neither clearly free nor clearly bound. In r²SCAN, TASK and LAK a band edge isn't well defined."}, {"member": "P", "note": "It takes the site Se 3a, beside 3 In (in its layer's lower half, along z). Another site or form lies close, and the other methods might prefer it. In HSE06 it mixes so much with the band that its mass is rough.", "HSE06": -1.0, "r²SCAN": -1.0, "TASK": -1.0, "LAK": -1.0}, {"member": "Cl", "note": "It takes the site Se 3a, beside 3 In (in its layer's upper half, along z).", "HSE06": 1.0, "r²SCAN": 1.0, "TASK": 1.0, "LAK": 1.0}, {"member": "As", "note": "It takes the site Se 3a, beside 3 In (in its layer's lower half, along z). Another site or form lies close, and the other methods might prefer it. In HSE06, TASK and LAK it mixes so much with the band that its mass is rough.", "HSE06": -1.0, "r²SCAN": -1.0, "TASK": -1.0, "LAK": -1.0}, {"member": "Br", "note": "It takes the site Se 3a, beside 3 In (in its layer's upper half, along z). Another site or form lies close, and the other methods might prefer it.", "HSE06": 1.0, "r²SCAN": 1.0, "TASK": 1.0, "LAK": 1.0}], "agreement": {"margin": 0.15, "all methods": {"on_each_member's_sign": {"agree": 4, "disagree": 0}, "on_each_pair's_order": {"agree": 4, "disagree": 0, "too_close_to_tell": 2}}, "r²SCAN against HSE06": {"on_each_member's_sign": {"agree": 4, "disagree": 0}, "on_each_pair's_order": {"agree": 4, "disagree": 0, "too_close_to_tell": 2}, "mean_difference": 0.0, "mean_absolute_difference_as_percent_of_the_mean_size": 0.0, "mean_absolute_difference_in_changes_between_members_as_percent_of_their_mean_size": 0.0}, "TASK against HSE06": {"on_each_member's_sign": {"agree": 4, "disagree": 0}, "on_each_pair's_order": {"agree": 4, "disagree": 0, "too_close_to_tell": 2}, "mean_difference": 0.0, "mean_absolute_difference_as_percent_of_the_mean_size": 0.0, "mean_absolute_difference_in_changes_between_members_as_percent_of_their_mean_size": 0.0}, "LAK against HSE06": {"on_each_member's_sign": {"agree": 4, "disagree": 0}, "on_each_pair's_order": {"agree": 4, "disagree": 0, "too_close_to_tell": 2}, "mean_difference": 0.0, "mean_absolute_difference_as_percent_of_the_mean_size": 0.0, "mean_absolute_difference_in_changes_between_members_as_percent_of_their_mean_size": 0.0}}}, {"quantity": "the change in the gap between the host's band edges, at the undoped lattice, in eV", "methods_and_checks": ["Plane-wave PAW calculations in VASP 6.6.1 (our patched build) of ordered supercells with the undoped lattice, on r²SCAN's structures (with rVV10 in a layered host), with no spin–orbit coupling. Our own script unfolds their bands onto the host's. None of these functionals has the carriers' dynamical screening, which narrows a real doped crystal's gap, and only the hybrid has part of their exchange. The gap's narrowing by carriers missed our check: for Si in β-Ga₂O₃ and Zn in GaAs, HSE06 gave only about 12% of that inferred from measurements, and the meta-GGAs about 5%. For 11 isovalent dopants in tetrahedral hosts and In₂O₃, HSE06's change of gap, with the lattice free, always had the measured sign, and a median error of 0.02 eV, or 18% (15 to 34% in the meta-GGAs). It missed our check on the differences between one host's dopants. The array's shape matters. For 147 dopants in two shapes of cell, scaled to one concentration, r²SCAN's change of gap differed by a median of 0.012 eV (28% of it), and for one in ten by over 0.04 eV, or more than its own size. The edges are the host's own, at Z and at Z, and each is the mean of any states that the dopant splits, at one k-point of the cell. Its own states, a split-off one or another valley may lie further into the gap."], "members": [{"member": "N", "note": "It takes the site Se 3a, beside 3 In (in its layer's upper half, along z). Another site or form lies close, and the other methods might prefer it. In r²SCAN, TASK and LAK it has a moment. In r²SCAN, TASK and LAK its carriers are neither clearly free nor clearly bound. In r²SCAN, TASK and LAK a band edge isn't well defined."}, {"member": "P", "note": "It takes the site Se 3a, beside 3 In (in its layer's lower half, along z). Another site or form lies close, and the other methods might prefer it. In HSE06 it mixes so much with the band that its mass is rough.", "HSE06": -0.136, "r²SCAN": -0.072, "TASK": -0.084, "LAK": -0.079}, {"member": "Cl", "note": "It takes the site Se 3a, beside 3 In (in its layer's upper half, along z).", "HSE06": -0.046, "r²SCAN": -0.028, "TASK": -0.043, "LAK": -0.043}, {"member": "As", "note": "It takes the site Se 3a, beside 3 In (in its layer's lower half, along z). Another site or form lies close, and the other methods might prefer it. In HSE06, TASK and LAK it mixes so much with the band that its mass is rough.", "HSE06": -0.149, "r²SCAN": -0.078, "TASK": -0.094, "LAK": -0.091}, {"member": "Br", "note": "It takes the site Se 3a, beside 3 In (in its layer's upper half, along z). Another site or form lies close, and the other methods might prefer it.", "HSE06": -0.029, "r²SCAN": -0.013, "TASK": -0.03, "LAK": -0.019}], "agreement": {"margin": 0.01, "all methods": {"on_each_member's_sign": {"agree": 4, "disagree": 0}, "on_each_pair's_order": {"agree": 5, "disagree": 0, "too_close_to_tell": 1}}, "r²SCAN against HSE06": {"on_each_member's_sign": {"agree": 4, "disagree": 0}, "on_each_pair's_order": {"agree": 5, "disagree": 0, "too_close_to_tell": 1}, "mean_difference": 0.0423, "mean_absolute_difference_as_percent_of_the_mean_size": 46.9, "mean_absolute_difference_in_changes_between_members_as_percent_of_their_mean_size": 46.9}, "TASK against HSE06": {"on_each_member's_sign": {"agree": 4, "disagree": 0}, "on_each_pair's_order": {"agree": 5, "disagree": 0, "too_close_to_tell": 1}, "mean_difference": 0.0272, "mean_absolute_difference_as_percent_of_the_mean_size": 30.8, "mean_absolute_difference_in_changes_between_members_as_percent_of_their_mean_size": 48.2}, "LAK against HSE06": {"on_each_member's_sign": {"agree": 4, "disagree": 0}, "on_each_pair's_order": {"agree": 6, "disagree": 0}, "mean_difference": 0.032, "mean_absolute_difference_as_percent_of_the_mean_size": 35.6, "mean_absolute_difference_in_changes_between_members_as_percent_of_their_mean_size": 47.1}}}, {"quantity": "the change in the gap once the lattice is free, in eV", "methods_and_checks": ["Plane-wave PAW calculations in VASP 6.6.1 (our patched build) of ordered supercells with the undoped lattice, on r²SCAN's structures (with rVV10 in a layered host), with no spin–orbit coupling. Our own script unfolds their bands onto the host's. None of these functionals has the carriers' dynamical screening, which narrows a real doped crystal's gap, and only the hybrid has part of their exchange. The gap's narrowing by carriers missed our check: for Si in β-Ga₂O₃ and Zn in GaAs, HSE06 gave only about 12% of that inferred from measurements, and the meta-GGAs about 5%. For 11 isovalent dopants in tetrahedral hosts and In₂O₃, HSE06's change of gap, with the lattice free, always had the measured sign, and a median error of 0.02 eV, or 18% (15 to 34% in the meta-GGAs). It missed our check on the differences between one host's dopants. The array's shape matters. For 147 dopants in two shapes of cell, scaled to one concentration, r²SCAN's change of gap differed by a median of 0.012 eV (28% of it), and for one in ten by over 0.04 eV, or more than its own size. The edges are the host's own, at Z and at Z, and each is the mean of any states that the dopant splits, at one k-point of the cell. Its own states, a split-off one or another valley may lie further into the gap. To that is added the undoped host's change of gap, in r²SCAN+rVV10, under the strain that would free the doped cell."], "members": [{"member": "N", "note": "It takes the site Se 3a, beside 3 In (in its layer's upper half, along z). Another site or form lies close, and the other methods might prefer it. In r²SCAN, TASK and LAK it has a moment. In r²SCAN, TASK and LAK its carriers are neither clearly free nor clearly bound. In r²SCAN, TASK and LAK a band edge isn't well defined."}, {"member": "P", "note": "It takes the site Se 3a, beside 3 In (in its layer's lower half, along z). Another site or form lies close, and the other methods might prefer it. In HSE06 it mixes so much with the band that its mass is rough.", "HSE06": -0.247, "r²SCAN": -0.183, "TASK": -0.195, "LAK": -0.19}, {"member": "Cl", "note": "It takes the site Se 3a, beside 3 In (in its layer's upper half, along z).", "HSE06": -0.078, "r²SCAN": -0.061, "TASK": -0.075, "LAK": -0.075}, {"member": "As", "note": "It takes the site Se 3a, beside 3 In (in its layer's lower half, along z). Another site or form lies close, and the other methods might prefer it. In HSE06, TASK and LAK it mixes so much with the band that its mass is rough.", "HSE06": -0.268, "r²SCAN": -0.198, "TASK": -0.213, "LAK": -0.21}, {"member": "Br", "note": "It takes the site Se 3a, beside 3 In (in its layer's upper half, along z). Another site or form lies close, and the other methods might prefer it.", "HSE06": -0.069, "r²SCAN": -0.053, "TASK": -0.07, "LAK": -0.059}], "agreement": {"margin": 0.01, "all methods": {"on_each_member's_sign": {"agree": 4, "disagree": 0}, "on_each_pair's_order": {"agree": 5, "disagree": 0, "too_close_to_tell": 1}}, "r²SCAN against HSE06": {"on_each_member's_sign": {"agree": 4, "disagree": 0}, "on_each_pair's_order": {"agree": 5, "disagree": 0, "too_close_to_tell": 1}, "mean_difference": 0.0418, "mean_absolute_difference_as_percent_of_the_mean_size": 25.2, "mean_absolute_difference_in_changes_between_members_as_percent_of_their_mean_size": 27.3}, "TASK against HSE06": {"on_each_member's_sign": {"agree": 4, "disagree": 0}, "on_each_pair's_order": {"agree": 5, "disagree": 0, "too_close_to_tell": 1}, "mean_difference": 0.0273, "mean_absolute_difference_as_percent_of_the_mean_size": 16.8, "mean_absolute_difference_in_changes_between_members_as_percent_of_their_mean_size": 28.3}, "LAK against HSE06": {"on_each_member's_sign": {"agree": 4, "disagree": 0}, "on_each_pair's_order": {"agree": 5, "disagree": 0, "too_close_to_tell": 1}, "mean_difference": 0.032, "mean_absolute_difference_as_percent_of_the_mean_size": 19.3, "mean_absolute_difference_in_changes_between_members_as_percent_of_their_mean_size": 27.7}}}, {"quantity": "the lattice's mean linear strain over the dopants' density, in Å³", "methods_and_checks": [{"for": ["N", "P", "As"], "about": "r²SCAN+rVV10 in VASP 6.6.1 (our patched build): the stress of an ordered supercell, relaxed at the undoped lattice, over the host's stiffness. Against measured lattices, for 17 dopants in Si, Ge, diamond, GaAs, GaSb and two oxides, the median error in the strain over the dopants' density was 0.25 Å³, or 9%, with every sign right, which passed our check. In those oxides, Nb's in SrTiO₃ was 1% too large, and Sn's in In₂O₃ 37% too small. It has no layered host."}, {"for": ["Cl", "Br"], "about": "r²SCAN+rVV10 in VASP 6.6.1 (our patched build): the stress of an ordered supercell, relaxed at the undoped lattice, over the host's stiffness. Against measured lattices, for 17 dopants in Si, Ge, diamond, GaAs, GaSb and two oxides, the median error in the strain over the dopants' density was 0.25 Å³, or 9%, with every sign right, which passed our check. In those oxides, Nb's in SrTiO₃ was 1% too large, and Sn's in In₂O₃ 37% too small. It has no layered host. "}], "members": [{"member": "N", "note": "It takes the site Se 3a, beside 3 In (in its layer's upper half, along z). Another site or form lies close, and the other methods might prefer it. In r²SCAN, TASK and LAK it has a moment. In r²SCAN, TASK and LAK its carriers are neither clearly free nor clearly bound. In r²SCAN, TASK and LAK a band edge isn't well defined.", "r²SCAN+rVV10": -6.96}, {"member": "P", "note": "It takes the site Se 3a, beside 3 In (in its layer's lower half, along z). Another site or form lies close, and the other methods might prefer it. In HSE06 it mixes so much with the band that its mass is rough.", "r²SCAN+rVV10": -4.52}, {"member": "Cl", "note": "It takes the site Se 3a, beside 3 In (in its layer's upper half, along z).", "r²SCAN+rVV10": 0.94}, {"member": "As", "note": "It takes the site Se 3a, beside 3 In (in its layer's lower half, along z). Another site or form lies close, and the other methods might prefer it. In HSE06, TASK and LAK it mixes so much with the band that its mass is rough.", "r²SCAN+rVV10": -2.7}, {"member": "Br", "note": "It takes the site Se 3a, beside 3 In (in its layer's upper half, along z). Another site or form lies close, and the other methods might prefer it.", "r²SCAN+rVV10": 2.2}]}, {"quantity": "the strain across c over the dopants' density, in Å³", "methods_and_checks": [{"for": ["N", "P", "As"], "about": "r²SCAN+rVV10 in VASP 6.6.1 (our patched build): the stress of an ordered supercell, relaxed at the undoped lattice, over the host's stiffness. Against measured lattices, for 17 dopants in Si, Ge, diamond, GaAs, GaSb and two oxides, the median error in the strain over the dopants' density was 0.25 Å³, or 9%, with every sign right, which passed our check. In those oxides, Nb's in SrTiO₃ was 1% too large, and Sn's in In₂O₃ 37% too small. It has no layered host."}, {"for": ["Cl", "Br"], "about": "r²SCAN+rVV10 in VASP 6.6.1 (our patched build): the stress of an ordered supercell, relaxed at the undoped lattice, over the host's stiffness. Against measured lattices, for 17 dopants in Si, Ge, diamond, GaAs, GaSb and two oxides, the median error in the strain over the dopants' density was 0.25 Å³, or 9%, with every sign right, which passed our check. In those oxides, Nb's in SrTiO₃ was 1% too large, and Sn's in In₂O₃ 37% too small. It has no layered host. "}], "members": [{"member": "N", "note": "It takes the site Se 3a, beside 3 In (in its layer's upper half, along z). Another site or form lies close, and the other methods might prefer it. In r²SCAN, TASK and LAK it has a moment. In r²SCAN, TASK and LAK its carriers are neither clearly free nor clearly bound. In r²SCAN, TASK and LAK a band edge isn't well defined.", "r²SCAN+rVV10": -6.52}, {"member": "P", "note": "It takes the site Se 3a, beside 3 In (in its layer's lower half, along z). Another site or form lies close, and the other methods might prefer it. In HSE06 it mixes so much with the band that its mass is rough.", "r²SCAN+rVV10": 5.18}, {"member": "Cl", "note": "It takes the site Se 3a, beside 3 In (in its layer's upper half, along z).", "r²SCAN+rVV10": 2.93}, {"member": "As", "note": "It takes the site Se 3a, beside 3 In (in its layer's lower half, along z). Another site or form lies close, and the other methods might prefer it. In HSE06, TASK and LAK it mixes so much with the band that its mass is rough.", "r²SCAN+rVV10": 6.95}, {"member": "Br", "note": "It takes the site Se 3a, beside 3 In (in its layer's upper half, along z). Another site or form lies close, and the other methods might prefer it.", "r²SCAN+rVV10": 4.27}]}, {"quantity": "the strain along c over the dopants' density, in Å³", "methods_and_checks": [{"for": ["N", "P", "As"], "about": "r²SCAN+rVV10 in VASP 6.6.1 (our patched build): the stress of an ordered supercell, relaxed at the undoped lattice, over the host's stiffness. Against measured lattices, for 17 dopants in Si, Ge, diamond, GaAs, GaSb and two oxides, the median error in the strain over the dopants' density was 0.25 Å³, or 9%, with every sign right, which passed our check. In those oxides, Nb's in SrTiO₃ was 1% too large, and Sn's in In₂O₃ 37% too small. It has no layered host."}, {"for": ["Cl", "Br"], "about": "r²SCAN+rVV10 in VASP 6.6.1 (our patched build): the stress of an ordered supercell, relaxed at the undoped lattice, over the host's stiffness. Against measured lattices, for 17 dopants in Si, Ge, diamond, GaAs, GaSb and two oxides, the median error in the strain over the dopants' density was 0.25 Å³, or 9%, with every sign right, which passed our check. In those oxides, Nb's in SrTiO₃ was 1% too large, and Sn's in In₂O₃ 37% too small. It has no layered host. "}], "members": [{"member": "N", "note": "It takes the site Se 3a, beside 3 In (in its layer's upper half, along z). Another site or form lies close, and the other methods might prefer it. In r²SCAN, TASK and LAK it has a moment. In r²SCAN, TASK and LAK its carriers are neither clearly free nor clearly bound. In r²SCAN, TASK and LAK a band edge isn't well defined.", "r²SCAN+rVV10": -7.84}, {"member": "P", "note": "It takes the site Se 3a, beside 3 In (in its layer's lower half, along z). Another site or form lies close, and the other methods might prefer it. In HSE06 it mixes so much with the band that its mass is rough.", "r²SCAN+rVV10": -23.92}, {"member": "Cl", "note": "It takes the site Se 3a, beside 3 In (in its layer's upper half, along z).", "r²SCAN+rVV10": -3.03}, {"member": "As", "note": "It takes the site Se 3a, beside 3 In (in its layer's lower half, along z). Another site or form lies close, and the other methods might prefer it. In HSE06, TASK and LAK it mixes so much with the band that its mass is rough.", "r²SCAN+rVV10": -21.99}, {"member": "Br", "note": "It takes the site Se 3a, beside 3 In (in its layer's upper half, along z). Another site or form lies close, and the other methods might prefer it.", "r²SCAN+rVV10": -1.93}]}, {"quantity": "the Fermi level's depth into the valence band, in eV", "methods_and_checks": ["Plane-wave PAW calculations in VASP 6.6.1 (our patched build) of ordered supercells with the undoped lattice, on r²SCAN's structures (with rVV10 in a layered host), with no spin–orbit coupling. Our own script unfolds their bands onto the host's. The rise of the absorption edge, or of the Fermi level over the valence edge, missed our check: for 10 donors in oxides and GaN, HSE06's was always above the measured one, by a median of 0.24 eV, or 82%, and the meta-GGAs' by 0.23 to 0.29 eV. It had the right order in 39 of the 41 pairs of one lab's samples that differ by over 0.05 eV. Between two shapes of cell, for 120 donors and acceptors in r²SCAN, the dopant's effect on the Fermi level differed by a median of 0.006 eV (2% of its depth), and for one in ten by over 0.04 eV (9%). Its effect on the mass differed by under 4% of the mass for nine in ten. "], "members": [{"member": "P", "note": "It takes the site Se 3a, beside 3 In (in its layer's lower half, along z). Another site or form lies close, and the other methods might prefer it. In HSE06 it mixes so much with the band that its mass is rough.", "HSE06": 0.292, "r²SCAN": 0.279, "TASK": 0.283, "LAK": 0.274}, {"member": "As", "note": "It takes the site Se 3a, beside 3 In (in its layer's lower half, along z). Another site or form lies close, and the other methods might prefer it. In HSE06, TASK and LAK it mixes so much with the band that its mass is rough.", "HSE06": 0.282, "r²SCAN": 0.275, "TASK": 0.278, "LAK": 0.266}], "agreement": {"margin": 0.03, "all methods": {"on_each_member's_sign": {"agree": 2, "disagree": 0}, "on_each_pair's_order": {"agree": 0, "disagree": 0, "too_close_to_tell": 1}}, "r²SCAN against HSE06": {"on_each_member's_sign": {"agree": 2, "disagree": 0}, "on_each_pair's_order": {"agree": 0, "disagree": 0, "too_close_to_tell": 1}, "mean_difference": -0.01, "mean_absolute_difference_as_percent_of_the_mean_size": 3.5, "mean_absolute_difference_in_changes_between_members_as_percent_of_their_mean_size": null}, "TASK against HSE06": {"on_each_member's_sign": {"agree": 2, "disagree": 0}, "on_each_pair's_order": {"agree": 0, "disagree": 0, "too_close_to_tell": 1}, "mean_difference": -0.0065, "mean_absolute_difference_as_percent_of_the_mean_size": 2.3, "mean_absolute_difference_in_changes_between_members_as_percent_of_their_mean_size": null}, "LAK against HSE06": {"on_each_member's_sign": {"agree": 2, "disagree": 0}, "on_each_pair's_order": {"agree": 0, "disagree": 0, "too_close_to_tell": 1}, "mean_difference": -0.017, "mean_absolute_difference_as_percent_of_the_mean_size": 5.9, "mean_absolute_difference_in_changes_between_members_as_percent_of_their_mean_size": null}}}, {"quantity": "the holes' optical mass, in free electron masses", "methods_and_checks": ["Plane-wave PAW calculations in VASP 6.6.1 (our patched build) of ordered supercells with the undoped lattice, on r²SCAN's structures (with rVV10 in a layered host), with no spin–orbit coupling. Our own script unfolds their bands onto the host's. The masses missed our check against measured plasma energies: for 10 pairs of host and dopant, HSE06's median error was 32%, and the meta-GGAs' 19 to 34%. In HSE06, Mo in In₂O₃ got no mass, and counts as a miss. P in Ge was within 1%, Sn in In₂O₃ about 10% too light, C in GaAs 45% too heavy, and Nb in SrTiO₃ 65% too light. Two labs' masses for Al in ZnO themselves differ by a factor of 1.8. Between two shapes of cell, for 120 donors and acceptors in r²SCAN, the dopant's effect on the Fermi level differed by a median of 0.006 eV (2% of its depth), and for one in ten by over 0.04 eV (9%). Its effect on the mass differed by under 4% of the mass for nine in ten."], "members": [{"member": "P", "note": "It takes the site Se 3a, beside 3 In (in its layer's lower half, along z). Another site or form lies close, and the other methods might prefer it. In HSE06 it mixes so much with the band that its mass is rough.", "HSE06": 0.521, "r²SCAN": 0.554, "TASK": 0.59, "LAK": 0.57}, {"member": "As", "note": "It takes the site Se 3a, beside 3 In (in its layer's lower half, along z). Another site or form lies close, and the other methods might prefer it. In HSE06, TASK and LAK it mixes so much with the band that its mass is rough.", "HSE06": 0.527, "r²SCAN": 0.557, "TASK": 0.593, "LAK": 0.576}], "agreement": {"margin": 0.04, "all methods": {"on_each_member's_sign": {"agree": 2, "disagree": 0}, "on_each_pair's_order": {"agree": 0, "disagree": 0, "too_close_to_tell": 1}}, "r²SCAN against HSE06": {"on_each_member's_sign": {"agree": 2, "disagree": 0}, "on_each_pair's_order": {"agree": 0, "disagree": 0, "too_close_to_tell": 1}, "mean_difference": 0.0315, "mean_absolute_difference_as_percent_of_the_mean_size": 6.0, "mean_absolute_difference_in_changes_between_members_as_percent_of_their_mean_size": null}, "TASK against HSE06": {"on_each_member's_sign": {"agree": 2, "disagree": 0}, "on_each_pair's_order": {"agree": 0, "disagree": 0, "too_close_to_tell": 1}, "mean_difference": 0.0675, "mean_absolute_difference_as_percent_of_the_mean_size": 12.9, "mean_absolute_difference_in_changes_between_members_as_percent_of_their_mean_size": null}, "LAK against HSE06": {"on_each_member's_sign": {"agree": 2, "disagree": 0}, "on_each_pair's_order": {"agree": 0, "disagree": 0, "too_close_to_tell": 1}, "mean_difference": 0.049, "mean_absolute_difference_as_percent_of_the_mean_size": 9.4, "mean_absolute_difference_in_changes_between_members_as_percent_of_their_mean_size": null}}}, {"quantity": "the holes' optical mass over that of the undoped host's rigid bands with as many, less one, in %", "methods_and_checks": ["Plane-wave PAW calculations in VASP 6.6.1 (our patched build) of ordered supercells with the undoped lattice, on r²SCAN's structures (with rVV10 in a layered host), with no spin–orbit coupling. Our own script unfolds their bands onto the host's. Between two shapes of cell, for 120 donors and acceptors in r²SCAN, the dopant's effect on the Fermi level differed by a median of 0.006 eV (2% of its depth), and for one in ten by over 0.04 eV (9%). Its effect on the mass differed by under 4% of the mass for nine in ten."], "members": [{"member": "P", "note": "It takes the site Se 3a, beside 3 In (in its layer's lower half, along z). Another site or form lies close, and the other methods might prefer it. In HSE06 it mixes so much with the band that its mass is rough.", "HSE06": -1.0, "r²SCAN": 1.0, "TASK": 2.0, "LAK": 2.0}, {"member": "As", "note": "It takes the site Se 3a, beside 3 In (in its layer's lower half, along z). Another site or form lies close, and the other methods might prefer it. In HSE06, TASK and LAK it mixes so much with the band that its mass is rough.", "HSE06": 0.0, "r²SCAN": 2.0, "TASK": 3.0, "LAK": 3.0}], "agreement": {"margin": 8.0, "all methods": {"on_each_member's_sign": {"agree": 0, "disagree": 0, "too_close_to_tell": 2}, "on_each_pair's_order": {"agree": 0, "disagree": 0, "too_close_to_tell": 1}}, "r²SCAN against HSE06": {"on_each_member's_sign": {"agree": 0, "disagree": 0, "too_close_to_tell": 2}, "on_each_pair's_order": {"agree": 0, "disagree": 0, "too_close_to_tell": 1}, "mean_difference": 2.0, "mean_absolute_difference_as_percent_of_the_mean_size": null, "mean_absolute_difference_in_changes_between_members_as_percent_of_their_mean_size": null}, "TASK against HSE06": {"on_each_member's_sign": {"agree": 0, "disagree": 0, "too_close_to_tell": 2}, "on_each_pair's_order": {"agree": 0, "disagree": 0, "too_close_to_tell": 1}, "mean_difference": 3.0, "mean_absolute_difference_as_percent_of_the_mean_size": null, "mean_absolute_difference_in_changes_between_members_as_percent_of_their_mean_size": null}, "LAK against HSE06": {"on_each_member's_sign": {"agree": 0, "disagree": 0, "too_close_to_tell": 2}, "on_each_pair's_order": {"agree": 0, "disagree": 0, "too_close_to_tell": 1}, "mean_difference": 3.0, "mean_absolute_difference_as_percent_of_the_mean_size": null, "mean_absolute_difference_in_changes_between_members_as_percent_of_their_mean_size": null}}}, {"quantity": "the rise of the vertical absorption edge with holes, at the undoped lattice, in eV", "methods_and_checks": ["Plane-wave PAW calculations in VASP 6.6.1 (our patched build) of ordered supercells with the undoped lattice, on r²SCAN's structures (with rVV10 in a layered host), with no spin–orbit coupling. Our own script unfolds their bands onto the host's. None of these functionals has the carriers' dynamical screening, which narrows a real doped crystal's gap, and only the hybrid has part of their exchange. The rise of the absorption edge, or of the Fermi level over the valence edge, missed our check: for 10 donors in oxides and GaN, HSE06's was always above the measured one, by a median of 0.24 eV, or 82%, and the meta-GGAs' by 0.23 to 0.29 eV. It had the right order in 39 of the 41 pairs of one lab's samples that differ by over 0.05 eV."], "members": [{"member": "P", "note": "It takes the site Se 3a, beside 3 In (in its layer's lower half, along z). Another site or form lies close, and the other methods might prefer it. In HSE06 it mixes so much with the band that its mass is rough.", "HSE06": 0.441, "r²SCAN": 0.488, "TASK": 0.469, "LAK": 0.466}, {"member": "As", "note": "It takes the site Se 3a, beside 3 In (in its layer's lower half, along z). Another site or form lies close, and the other methods might prefer it. In HSE06, TASK and LAK it mixes so much with the band that its mass is rough.", "HSE06": 0.419, "r²SCAN": 0.477, "TASK": 0.455, "LAK": 0.447}], "agreement": {"margin": 0.03, "all methods": {"on_each_member's_sign": {"agree": 2, "disagree": 0}, "on_each_pair's_order": {"agree": 0, "disagree": 0, "too_close_to_tell": 1}}, "r²SCAN against HSE06": {"on_each_member's_sign": {"agree": 2, "disagree": 0}, "on_each_pair's_order": {"agree": 0, "disagree": 0, "too_close_to_tell": 1}, "mean_difference": 0.0525, "mean_absolute_difference_as_percent_of_the_mean_size": 12.2, "mean_absolute_difference_in_changes_between_members_as_percent_of_their_mean_size": null}, "TASK against HSE06": {"on_each_member's_sign": {"agree": 2, "disagree": 0}, "on_each_pair's_order": {"agree": 0, "disagree": 0, "too_close_to_tell": 1}, "mean_difference": 0.032, "mean_absolute_difference_as_percent_of_the_mean_size": 7.4, "mean_absolute_difference_in_changes_between_members_as_percent_of_their_mean_size": null}, "LAK against HSE06": {"on_each_member's_sign": {"agree": 2, "disagree": 0}, "on_each_pair's_order": {"agree": 0, "disagree": 0, "too_close_to_tell": 1}, "mean_difference": 0.0265, "mean_absolute_difference_as_percent_of_the_mean_size": 6.2, "mean_absolute_difference_in_changes_between_members_as_percent_of_their_mean_size": null}}}, {"quantity": "the scattering potential for holes, in eV Å³", "methods_and_checks": ["Plane-wave PAW calculations in VASP 6.6.1 (our patched build) of ordered supercells with the undoped lattice, on r²SCAN's structures (with rVV10 in a layered host), with no spin–orbit coupling. Our own script unfolds their bands onto the host's. The array folds host states near the valence edge onto each other, and the dopant's self-consistent potential mixes them. The scattering potential is the root-mean-square matrix element between those that first become nearly level, about 0.36 eV from the edge and 0.52 Å⁻¹ apart, times the cell's volume. Where a second band is nearly level at the same wavevector, the mean includes the element with it too, which may be zero by symmetry. In the Born approximation the rate of scattering between them goes as its square. It isn't a mobility, and says nothing of scattering between other states. It's left out where the dopant mixes them strongly with further levels. It hasn't been checked against measurements."], "members": [{"member": "P", "note": "It takes the site Se 3a, beside 3 In (in its layer's lower half, along z). Another site or form lies close, and the other methods might prefer it. In HSE06 it mixes so much with the band that its mass is rough.", "HSE06": 250.0, "r²SCAN": 200.0, "TASK": 220.0, "LAK": 210.0}, {"member": "As", "note": "It takes the site Se 3a, beside 3 In (in its layer's lower half, along z). Another site or form lies close, and the other methods might prefer it. In HSE06, TASK and LAK it mixes so much with the band that its mass is rough.", "HSE06": 270.0, "r²SCAN": 220.0, "TASK": 240.0, "LAK": 240.0}], "agreement": {"margin": 10.0, "all methods": {"on_each_member's_sign": {"agree": 2, "disagree": 0}, "on_each_pair's_order": {"agree": 1, "disagree": 0}}, "r²SCAN against HSE06": {"on_each_member's_sign": {"agree": 2, "disagree": 0}, "on_each_pair's_order": {"agree": 1, "disagree": 0}, "mean_difference": -50.0, "mean_absolute_difference_as_percent_of_the_mean_size": 19.2, "mean_absolute_difference_in_changes_between_members_as_percent_of_their_mean_size": 0.0}, "TASK against HSE06": {"on_each_member's_sign": {"agree": 2, "disagree": 0}, "on_each_pair's_order": {"agree": 1, "disagree": 0}, "mean_difference": -30.0, "mean_absolute_difference_as_percent_of_the_mean_size": 11.5, "mean_absolute_difference_in_changes_between_members_as_percent_of_their_mean_size": 0.0}, "LAK against HSE06": {"on_each_member's_sign": {"agree": 2, "disagree": 0}, "on_each_pair's_order": {"agree": 1, "disagree": 0}, "mean_difference": -35.0, "mean_absolute_difference_as_percent_of_the_mean_size": 13.5, "mean_absolute_difference_in_changes_between_members_as_percent_of_their_mean_size": 50.0}}}, {"quantity": "the electrons' optical mass, in free electron masses", "methods_and_checks": ["Plane-wave PAW calculations in VASP 6.6.1 (our patched build) of ordered supercells with the undoped lattice, on r²SCAN's structures (with rVV10 in a layered host), with no spin–orbit coupling. Our own script unfolds their bands onto the host's. The masses missed our check against measured plasma energies: for 10 pairs of host and dopant, HSE06's median error was 32%, and the meta-GGAs' 19 to 34%. In HSE06, Mo in In₂O₃ got no mass, and counts as a miss. P in Ge was within 1%, Sn in In₂O₃ about 10% too light, C in GaAs 45% too heavy, and Nb in SrTiO₃ 65% too light. Two labs' masses for Al in ZnO themselves differ by a factor of 1.8. Between two shapes of cell, for 120 donors and acceptors in r²SCAN, the dopant's effect on the Fermi level differed by a median of 0.006 eV (2% of its depth), and for one in ten by over 0.04 eV (9%). Its effect on the mass differed by under 4% of the mass for nine in ten."], "members": [{"member": "Cl", "note": "It takes the site Se 3a, beside 3 In (in its layer's upper half, along z).", "HSE06": 0.344, "r²SCAN": 0.364, "TASK": 0.43, "LAK": 0.375}, {"member": "Br", "note": "It takes the site Se 3a, beside 3 In (in its layer's upper half, along z). Another site or form lies close, and the other methods might prefer it.", "HSE06": 0.336, "r²SCAN": 0.356, "TASK": 0.415, "LAK": 0.364}], "agreement": {"margin": 0.03, "all methods": {"on_each_member's_sign": {"agree": 2, "disagree": 0}, "on_each_pair's_order": {"agree": 0, "disagree": 0, "too_close_to_tell": 1}}, "r²SCAN against HSE06": {"on_each_member's_sign": {"agree": 2, "disagree": 0}, "on_each_pair's_order": {"agree": 0, "disagree": 0, "too_close_to_tell": 1}, "mean_difference": 0.02, "mean_absolute_difference_as_percent_of_the_mean_size": 5.9, "mean_absolute_difference_in_changes_between_members_as_percent_of_their_mean_size": null}, "TASK against HSE06": {"on_each_member's_sign": {"agree": 2, "disagree": 0}, "on_each_pair's_order": {"agree": 0, "disagree": 0, "too_close_to_tell": 1}, "mean_difference": 0.0825, "mean_absolute_difference_as_percent_of_the_mean_size": 24.3, "mean_absolute_difference_in_changes_between_members_as_percent_of_their_mean_size": null}, "LAK against HSE06": {"on_each_member's_sign": {"agree": 2, "disagree": 0}, "on_each_pair's_order": {"agree": 0, "disagree": 0, "too_close_to_tell": 1}, "mean_difference": 0.0295, "mean_absolute_difference_as_percent_of_the_mean_size": 8.7, "mean_absolute_difference_in_changes_between_members_as_percent_of_their_mean_size": null}}}, {"quantity": "the electrons' optical mass over that of the undoped host's rigid bands with as many, less one, in %", "methods_and_checks": ["Plane-wave PAW calculations in VASP 6.6.1 (our patched build) of ordered supercells with the undoped lattice, on r²SCAN's structures (with rVV10 in a layered host), with no spin–orbit coupling. Our own script unfolds their bands onto the host's. Between two shapes of cell, for 120 donors and acceptors in r²SCAN, the dopant's effect on the Fermi level differed by a median of 0.006 eV (2% of its depth), and for one in ten by over 0.04 eV (9%). Its effect on the mass differed by under 4% of the mass for nine in ten."], "members": [{"member": "Cl", "note": "It takes the site Se 3a, beside 3 In (in its layer's upper half, along z).", "HSE06": 4.0, "r²SCAN": 6.0, "TASK": 9.0, "LAK": 6.0}, {"member": "Br", "note": "It takes the site Se 3a, beside 3 In (in its layer's upper half, along z). Another site or form lies close, and the other methods might prefer it.", "HSE06": 2.0, "r²SCAN": 4.0, "TASK": 5.0, "LAK": 4.0}], "agreement": {"margin": 8.0, "all methods": {"on_each_member's_sign": {"agree": 0, "disagree": 0, "too_close_to_tell": 2}, "on_each_pair's_order": {"agree": 0, "disagree": 0, "too_close_to_tell": 1}}, "r²SCAN against HSE06": {"on_each_member's_sign": {"agree": 0, "disagree": 0, "too_close_to_tell": 2}, "on_each_pair's_order": {"agree": 0, "disagree": 0, "too_close_to_tell": 1}, "mean_difference": 2.0, "mean_absolute_difference_as_percent_of_the_mean_size": null, "mean_absolute_difference_in_changes_between_members_as_percent_of_their_mean_size": null}, "TASK against HSE06": {"on_each_member's_sign": {"agree": 0, "disagree": 0, "too_close_to_tell": 2}, "on_each_pair's_order": {"agree": 0, "disagree": 0, "too_close_to_tell": 1}, "mean_difference": 4.0, "mean_absolute_difference_as_percent_of_the_mean_size": null, "mean_absolute_difference_in_changes_between_members_as_percent_of_their_mean_size": null}, "LAK against HSE06": {"on_each_member's_sign": {"agree": 0, "disagree": 0, "too_close_to_tell": 2}, "on_each_pair's_order": {"agree": 0, "disagree": 0, "too_close_to_tell": 1}, "mean_difference": 2.0, "mean_absolute_difference_as_percent_of_the_mean_size": null, "mean_absolute_difference_in_changes_between_members_as_percent_of_their_mean_size": null}}}, {"quantity": "the scattering potential for electrons, in eV Å³", "methods_and_checks": ["Plane-wave PAW calculations in VASP 6.6.1 (our patched build) of ordered supercells with the undoped lattice, on r²SCAN's structures (with rVV10 in a layered host), with no spin–orbit coupling. Our own script unfolds their bands onto the host's. The array folds host states near the conduction edge onto each other, and the dopant's self-consistent potential mixes them. The scattering potential is the root-mean-square matrix element between those that first become nearly level, about 0.76 eV from the edge and 0.94 Å⁻¹ apart, times the cell's volume. Where a second band is nearly level at the same wavevector, the mean includes the element with it too, which may be zero by symmetry. In the Born approximation the rate of scattering between them goes as its square. It isn't a mobility, and says nothing of scattering between other states. It's left out where the dopant mixes them strongly with further levels. It hasn't been checked against measurements."], "members": [{"member": "Cl", "note": "It takes the site Se 3a, beside 3 In (in its layer's upper half, along z).", "HSE06": 110.0, "r²SCAN": 84.0, "TASK": 63.0, "LAK": 92.0}, {"member": "Br", "note": "It takes the site Se 3a, beside 3 In (in its layer's upper half, along z). Another site or form lies close, and the other methods might prefer it.", "HSE06": 80.0, "r²SCAN": 56.0, "TASK": 37.0, "LAK": 61.0}], "agreement": {"margin": 10.0, "all methods": {"on_each_member's_sign": {"agree": 2, "disagree": 0}, "on_each_pair's_order": {"agree": 1, "disagree": 0}}, "r²SCAN against HSE06": {"on_each_member's_sign": {"agree": 2, "disagree": 0}, "on_each_pair's_order": {"agree": 1, "disagree": 0}, "mean_difference": -25.0, "mean_absolute_difference_as_percent_of_the_mean_size": 26.3, "mean_absolute_difference_in_changes_between_members_as_percent_of_their_mean_size": 6.7}, "TASK against HSE06": {"on_each_member's_sign": {"agree": 2, "disagree": 0}, "on_each_pair's_order": {"agree": 1, "disagree": 0}, "mean_difference": -45.0, "mean_absolute_difference_as_percent_of_the_mean_size": 47.4, "mean_absolute_difference_in_changes_between_members_as_percent_of_their_mean_size": 13.3}, "LAK against HSE06": {"on_each_member's_sign": {"agree": 2, "disagree": 0}, "on_each_pair's_order": {"agree": 1, "disagree": 0}, "mean_difference": -18.5, "mean_absolute_difference_as_percent_of_the_mean_size": 19.5, "mean_absolute_difference_in_changes_between_members_as_percent_of_their_mean_size": 3.3}}}]}